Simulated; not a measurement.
{"formula": "CaLaPS", "space_group": "R3m", "property": "surface energy and band edges", "of": {"face": "(2 1 -3 4)", "terminations": ["CaLaPS, with CaLaPS at 1.33 Å beneath it as cut", "CaLaPS, with CaLaPS at 1.33 Å beneath it as cut"]}, "method": {"name": "r²SCAN+rVV10 on a slab", "program": "dft"}, "notes": ["The cut breaks 3.9 Ca–P (2.94 Å), 3.9 Ca–S (2.95 Å), 3.9 La–P (2.90 Å) and 3.9 La–S (3.02 Å) bonds per nm², for the two new faces together.", "The slab's two sides end in the same planes, but their atoms may lie differently, so its energy and stress are their means, and any pair of numbers has one for each.", "The slab is bare and stoichiometric. A learned potential (PET-OMat) chose its cut.", "The remaining notes are on the crystal's structure and ground state.", "The gap in r²SCAN+rVV10 is typically 20 to 30% too narrow, by our tests."], "caution": "Some of these results are doubtful; see the notes after them.", "values": {"mean_surface_energy_J_per_m2": null, "ionisation_energy_eV": null, "electron_affinity_eV": null}, "structure": {"cell": {"a": 4.196, "c": 20.209}, "sites": [["Ca", "3a", 0, 0, 0], ["La", "3a", 0, 0, 0.4949], ["P", "3a", 0, 0, 0.7492], ["S", "3a", 0, 0, 0.2504]], "relaxed_in": "r²SCAN+rVV10", "starting_structure": "a calculated one from the Alexandria database", "slab": {"atoms": 48, "thickness_A": 15.9, "surface_cell": {"a": 7.16, "b": 11.1, "gamma": 77.2}}}, "ground_state": {"method": "r²SCAN+rVV10", "program": "dft", "energy_above_hull_meV_per_atom": 77, "magnetic_order": "none"}, "notes_on_the_results": {"notes": ["As cut, the slab has an electric field inside, from a polar cut or from charge that passes between its sides, and it wasn't relaxed. Another termination of this face needn't have one. Such a field tilts a slab's levels, and makes its energy depend on its thickness. So its figures are unreliable, and none is given as a value."], "on_the_method": {"known_error": "None applies, since it gives no value."}}, "run_times": {"this_property": ["The learned potential PET-OMat, first guess at the structure, which DFT may not use (4 atoms): 10 s on 4 vCPUs (AMD EPYC).", "The learned potential PET-OMat, screening and relaxations of candidate slabs, 4 runs (at most 128 atoms): from 18 s (1 face) to 2.0 min (13 faces) on 16 vCPUs (AMD EPYC), summing to 3.5 min.", "r²SCAN+rVV10 single point, 14 runs (cell with vacuum): from 18 s (28 atoms, 9 k-points) to 3.9 min (80 atoms, 12 k-points) on 16 vCPUs (Intel Xeon), summing to 15 min.", "r²SCAN+rVV10 single point, 6 runs: from 10 s (4 atoms, 135 k-points) to 91 s (4 atoms, 2,002 k-points) on 4 vCPUs (Intel Xeon), summing to 2.8 min.", "r²SCAN+rVV10 relaxation in a fixed cell, 6 runs (cell with vacuum): from 31 s (28 atoms, 9 k-points, 4 steps) to 1.9 min (56 atoms, 4 k-points, 5 steps) on 16 vCPUs (Intel Xeon), summing to 7.1 min.", "r²SCAN+rVV10 single point with band energies, 3 runs (cell with vacuum): from 79 s (40 atoms, 16 k-points, bands at 20 k-points) to 6.2 min (80 atoms, 12 k-points, bands at 17 k-points) on 16 vCPUs (Intel Xeon), summing to 12 min.", "r²SCAN+rVV10 single point with band energies, 2 runs (4 atoms, bands at 1 k-point): 6 s (64 k-points) and 8 s (196 k-points) on 4 vCPUs (Intel Xeon).", "HSE06 single point with band energies (4 atoms, 196 k-points, bands at 1 k-point): 10 s on 16 vCPUs (Intel Xeon).", "HSE06 single point, 3 runs (cell with vacuum): from 2.8 min (56 atoms, 4 k-points) to 3.0 min (28 atoms, 9 k-points) on 16 vCPUs (Intel Xeon), summing to 8.8 min.", "Together these used 13 vCPU-hours.", "These runs were for 5 cuts of its faces together."]}}